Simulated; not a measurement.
{"formula": "VIrGe", "space_group": "P-6m2", "property": "orbital make-up of the electronic states", "method": {"name": "r²SCAN, with Löwdin's projections of the states", "program": "our DFT code", "known_error": "In our tests on 61 crystals, our DFT code and VASP agreed within 0.05 eV on a centre and 1 point on a share nine times in ten, but another choice of orbitals often changes a share by 10 to 60% of itself, and typically moves a centre by 0.1 eV, or by 0.3 for an early metal's d and 0.7 for a metal's p."}, "notes": ["Our DFT code projects the states on free atoms' orbitals, made orthogonal by Löwdin's method, and our own script averages over energy, so counts and shares are approximate.", "A shell's centre is the mean energy of the middle 80% of its filled states, over all its element's atoms, and its marks are the means around their 10% and 90% points. Its count includes its share of the bonds, so a formally empty shell has one too.", "Energies are from the Fermi level, and states are counted down to −12 eV, or −17 for V 3d, Ge 4s and Ge 4p. A shell may have gaps between its marks, so its centre is a mean and needn't be a level. Weight in a distant band can pull a mark far out, and the centre too.", "Densities of states are of both spins, and are converged to about 5%, except beside narrow peaks and in dips. Those at the Fermi level are averaged over about 0.1 eV, so beside a steep edge they take in its tail.", "The rest of the states lies in shells that aren't named, such as most elements' outer s, or in no orbital, as between the atoms. Most metals' empty p shells aren't projected on, so their neighbours' counts and shares take in part of that weight.", "These states are calculated without spin–orbit coupling, which would split Ir 5d.", "The remaining notes are on the crystal's structure and ground state.", "r²SCAN's large moments on V made several metals' volumes over 5% too large in our tests."], "caution": "The crystal's structure or ground state is in some doubt; see the notes after the results.", "values": {"filled_shells": {"V 3d": {"electrons_per_atom": 3.9, "centre_eV": -1.81, "lower_mark_eV": -5.1, "upper_mark_eV": -0.3}, "Ir 5d": {"electrons_per_atom": 8.0, "centre_eV": -3.44, "lower_mark_eV": -5.6, "upper_mark_eV": -1.3}, "Ge 4s": {"electrons_per_atom": 1.4, "centre_eV": -9.76, "lower_mark_eV": -11.8, "upper_mark_eV": -3.6}, "Ge 4p": {"electrons_per_atom": 2.9, "centre_eV": -4.51, "lower_mark_eV": -7.8, "upper_mark_eV": -1.3}}, "states_at_the_fermi_level_per_eV_per_atom": 0.6, "mean_states_per_eV_per_atom_in_ranges_from_the_fermi_level": {"−1.5 to 0 eV": 0.79, "−0.3 to 0 eV": 0.6, "0 to 0.3 eV": 0.5, "0 to 1.5 eV": 0.62}, "shares_at_the_fermi_level_percent": {"V 3d": 64, "Ir 5d": 18, "Ge 4p": 9, "Ge 4s": 1, "the rest": 8}, "states_at_the_fermi_level_per_eV_per_atom_of_its_element": {"V 3d": 1.14, "Ir 5d": 0.32, "Ge 4s": 0.014, "Ge 4p": 0.16}}, "structure": {"cell": {"a": 4.22, "c": 2.806}, "sites": [["V", "1a", 0, 0, 0], ["Ir", "1d", "1/3", "2/3", 0.5], ["Ge", "1f", "2/3", "1/3", 0.5]], "relaxed_in": "r²SCAN", "starting_structure": "a calculated one from the Alexandria database"}, "ground_state": {"method": "r²SCAN", "program": "our DFT code", "energy_above_hull_meV_per_atom": 119, "magnetic_order": "antiferromagnetic"}, "notes_on_the_results": {"notes": ["Within 1.5 eV of the Fermi level the density of states, per eV and atom and averaged over about 0.1 eV, is highest (1.06) at +1.25 eV. Within 1.5 eV of the Fermi level it is lowest (0.41) at +0.60 eV.", "The remaining notes are on the crystal's structure and ground state.", "The crystal lies 119 meV per atom above another structure of this formula, one from Alexandria in space group F-43m.", "Only some starts reach its moments, and DFT often gives such a metal moments that the real one lacks, so this one's may not be real."]}, "run_times": {"this_property": ["Our DFT code, r²SCAN single point with density of states (6 atoms, 700 k-points, 3,888-point k-mesh for the density of states, spin-polarised): 32 s on 16 vCPUs (Intel Xeon)."]}}